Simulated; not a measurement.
{"formula": "CaY4Te5", "space_group": "I4/m", "property": "Bader charges", "method": {"name": "r²SCAN+rVV10, with Bader's analysis of the density", "program": "our DFT code", "known_error": "In our tests on over 100 crystals, our DFT code's and VASP's mean charges of an element differed by 0.01 e in the median, and by about 0.3 e at most, in perchlorates, where our DFT code's match a calculation with all the electrons."}, "notes": ["A Bader charge is not an oxidation state: in a salt it's usually smaller, and in an alloy it also counts how the atoms share the space.", "Our own script averages the atoms' charges, and gives any maximum of the density on a bond between two like atoms of a non-metal or metalloid to those atoms.", "Electrons between the atoms, as in an electride, count as an atom's unless the density has a maximum there.", "The values leave out spin–orbit coupling."], "values": {"mean_charges_e": {"Ca": 1.39, "Y": 1.65, "Te": -1.59}, "mean_basin_volumes_Å3": {"Ca": 14.1, "Y": 17.4, "Te": 41.8}}, "structure": {"cell": {"a": 9.751, "c": 6.16}, "sites": [["Ca", "2a", 0, 0, 0], ["Y", "8h", 0.1998, 0.3982, 0], ["Te", "2b", 0, 0, 0.5], ["Te", "8h", 0.0991, 0.699, 0]], "relaxed_in": "r²SCAN+rVV10", "starting_structure": "a calculated one from the Alexandria database"}, "ground_state": {"method": "r²SCAN+rVV10", "program": "our DFT code", "energy_above_hull_meV_per_atom": 36, "magnetic_order": "none"}, "run_times": {"this_property": ["Our DFT code, r²SCAN+rVV10 single point with Bader charges (10 atoms, 320 k-points): 14 s on 16 vCPUs (AMD EPYC)."]}}